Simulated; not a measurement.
{"formula": "Sc4Hf3O12", "space_group": "P-1", "property": "electronic permittivity and Born charges", "method": {"name": "HSE06 perturbation theory, with the ions held, on the structure from r²SCAN", "program": "dft", "known_error": "In our tests of HSE06 on 19 crystals without moments, the electronic permittivity was typically 2% from the measured one, and at worst 35% too low."}, "notes": ["The indices and the reflectance, at normal incidence, hold well below the gap and above the vibrations, and the polarisability is by Clausius and Mossotti's relation. A single permittivity is a mean over directions, and the single index and the reflectance follow from the mean electronic permittivity. The principal indices are listed lowest first, and the birefringence is their spread.", "Tensors have x along a and y in the plane of a and b, and a Born tensor is that of the atom at its site's listed position, with a row for each direction of the field. An element's sites are numbered in the structure's order.", "The structure's stability wasn't tested in HSE06.", "The values leave out spin–orbit coupling.", "The remaining notes are on the crystal's structure and ground state.", "The gap in r²SCAN is typically 20 to 30% too narrow, by our tests."], "values": {"electronic_permittivity": 4.15, "refractive_index": 2.04, "principal_refractive_indices": [2.022, 2.041, 2.049], "birefringence": 0.027, "reflectance_below_the_gap": 0.117, "electronic_polarisability_Å3_per_formula_unit": 27.0, "electronic_permittivity_tensor": [[4.15, -0.02, -0.03], [-0.02, 4.16, -0.05], [-0.03, -0.05, 4.14]], "born_charges_e": [{"site": "Sc1", "mean": 3.82, "tensor": [[3.69, 0.23, 0.03], [0.23, 4.14, -0.05], [-0.04, -0.01, 3.64]]}, {"site": "Sc2", "mean": 3.8, "tensor": [[3.76, -0.04, -0.1], [0.14, 3.68, 0.15], [-0.2, 0.16, 3.96]]}, {"site": "Sc3", "mean": 3.81, "tensor": [[3.61, -0.25, -0.19], [-0.17, 3.68, 0.34], [-0.21, 0.29, 4.13]]}, {"site": "Sc4", "mean": 3.79, "tensor": [[3.95, -0.12, 0.32], [-0.03, 3.69, -0.16], [0.31, -0.02, 3.73]]}, {"site": "Hf1", "mean": 4.94, "tensor": [[4.82, 0.43, 0.07], [0.36, 5.18, -0.16], [-0.11, -0.11, 4.82]]}, {"site": "Hf2", "mean": 4.92, "tensor": [[5.01, -0.21, 0.38], [-0.17, 4.82, -0.11], [0.46, 0.03, 4.93]]}, {"site": "Hf3", "mean": 5.31, "tensor": [[5.56, -0.17, -0.7], [-0.48, 5.3, -0.41], [-0.41, -0.78, 5.05]]}, {"site": "O1", "mean": -2.52, "tensor": [[-2.18, 0.44, -0.07], [0.41, -3.03, 0.46], [-0.13, 0.34, -2.35]]}, {"site": "O2", "mean": -2.54, "tensor": [[-2.79, 0.23, 0.47], [0.09, -2.55, 0.04], [0.49, 0.15, -2.27]]}, {"site": "O3", "mean": -2.54, "tensor": [[-3.12, 0.44, 0.35], [0.31, -2.39, -0.1], [0.32, -0.03, -2.11]]}, {"site": "O4", "mean": -2.51, "tensor": [[-2.28, 0.2, -0.15], [0.15, -2.82, 0.16], [-0.25, 0.02, -2.43]]}, {"site": "O5", "mean": -2.54, "tensor": [[-2.92, 0.16, -0.35], [0.13, -2.37, -0.06], [-0.45, -0.01, -2.32]]}, {"site": "O6", "mean": -2.57, "tensor": [[-3.14, -0.03, -0.74], [-0.04, -2.42, -0.13], [-0.78, -0.08, -2.14]]}, {"site": "O7", "mean": -2.5, "tensor": [[-2.4, -0.29, 0.06], [-0.18, -2.35, 0.22], [0.21, 0.17, -2.76]]}, {"site": "O8", "mean": -2.54, "tensor": [[-2.6, -0.07, 0.1], [0.03, -2.48, 0.55], [0.24, 0.56, -2.54]]}, {"site": "O9", "mean": -2.54, "tensor": [[-1.91, -0.49, 0.03], [-0.49, -3.24, 0.06], [0.02, 0.02, -2.46]]}, {"site": "O10", "mean": -2.52, "tensor": [[-1.85, -0.49, 0.22], [-0.42, -2.98, 0.2], [0.18, 0.12, -2.75]]}, {"site": "O11", "mean": -2.5, "tensor": [[-2.81, 0.09, 0.19], [0.13, -1.77, -0.44], [0.26, -0.4, -2.93]]}, {"site": "O12", "mean": -2.57, "tensor": [[-2.39, -0.08, 0.06], [-0.01, -2.11, -0.52], [0.08, -0.42, -3.22]]}]}, "structure": {"cell": {"a": 6.156, "b": 6.152, "c": 12.214, "alpha": 99.41, "beta": 99.34, "gamma": 99.7}, "sites": [["Sc", "2i", 0.1051, 0.1363, 0.4059], ["Sc", "2i", 0.1786, 0.3945, 0.6814], ["Sc", "2i", 0.1873, 0.3926, 0.1798], ["Sc", "2i", 0.3585, 0.6789, 0.9456], ["Hf", "2i", 0.1112, 0.1402, 0.9058], ["Hf", "2i", 0.3579, 0.6827, 0.4442], ["Hf", "2i", 0.496, 0.9945, 0.7509], ["O", "2i", 0.0702, 0.4188, 0.8405], ["O", "2i", 0.0814, 0.8247, 0.9639], ["O", "2i", 0.084, 0.8217, 0.4634], ["O", "2i", 0.0848, 0.4222, 0.3415], ["O", "2i", 0.1743, 0.0621, 0.7116], ["O", "2i", 0.1828, 0.0558, 0.2004], ["O", "2i", 0.3179, 0.4151, 0.0374], ["O", "2i", 0.3241, 0.4266, 0.5403], ["O", "2i", 0.4022, 0.6765, 0.7783], ["O", "2i", 0.4069, 0.6833, 0.2817], ["O", "2i", 0.4396, 0.0953, 0.911], ["O", "2i", 0.4445, 0.0917, 0.4118]], "relaxed_in": "r²SCAN", "starting_structure": "a calculated one from the Materials Project"}, "ground_state": {"method": "r²SCAN", "program": "dft", "energy_above_hull_meV_per_atom": 15, "magnetic_order": "none"}, "run_times": {"this_property": ["HSE06 single point (38 atoms, 9 k-points): 21 s on 16 vCPUs (AMD EPYC).", "HSE06 DFPT permittivity and Born charges with their ground state (38 atoms, 9 k-points, further k-points of its own for the field's response): 4.3 min on 16 vCPUs (AMD EPYC).", "Together these used 74 vCPU-minutes."]}}